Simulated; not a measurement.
{"formula": "Li2TlPuCl8", "space_group": "Cmmm", "property": "refractive index and optical absorption", "method": {"name": "r²SCAN+rVV10 by independent particles, moved to HSE06's gap, without excitons, local fields, phonons or spin–orbit coupling", "program": "dft"}, "notes": ["The remaining notes are on the crystal's structure and ground state.", "A partly filled 5f shell has several states in r²SCAN, and a calculation can end in one that is up to 0.1 eV per atom above the lowest, with another gap and another ranking of the magnetic orders.", "r²SCAN puts the filled 5f levels of plutonium too high and the empty ones too low, so the real gap may be much wider than r²SCAN's, as it was by 1.5 to 2 eV in our tests of three dioxides.", "With spin–orbit coupling a gap in r²SCAN+rVV10 is usually too narrow, so it needn't be nearer the real one than the gap without.", "r²SCAN+rVV10 can choose the wrong magnetic order, or give one to a crystal that really has none."], "caution": "Some of these results are doubtful; see the notes after them.", "values": {"refractive_index_at_589_nm": null, "onset_of_direct_absorption_at_1_per_μm_eV": null}, "structure": {"cell": {"a": 8.431, "b": 8.659, "c": 8.161}, "sites": [["Li", "4k", 0, 0, 0.2563], ["Tl", "2b", 0.5, 0, 0], ["Pu", "2c", 0.5, 0, 0.5], ["Cl", "4g", 0.2018, 0, 0], ["Cl", "4h", 0.1866, 0, 0.5], ["Cl", "8n", 0, 0.2934, 0.2433]], "relaxed_in": "r²SCAN+rVV10", "starting_structure": "a calculated one from the Alexandria database"}, "ground_state": {"method": "r²SCAN+rVV10", "program": "dft", "energy_above_hull_meV_per_atom": 67, "magnetic_order": "ferromagnetic", "kind_of_order_is_decided_in_this_method": false}, "notes_on_the_results": {"notes": ["The unshifted direct gap is under 0.15 eV. The dipoles grow as one over that gap, and a shift doesn't shrink them, so the absorption near the edge can be far too high. So none of the figures in these notes is given as a value.", "Optical spectrum by independent particles, in the DFT code with r²SCAN+rVV10, without excitons, local fields, phonons or spin–orbit coupling. Every transition is moved up by 1.73 eV, which makes the least direct gap 1.85 eV, as in HSE06. The band gap in HSE06 is 1.83 eV, and without phonons nothing is absorbed between the two.", "The transition across r²SCAN+rVV10's least direct gap, at Γ, is forbidden or nearly so: its Kane energy 2|p|²/m is under 0.01 eV. The first one at that point whose mean Kane energy is 1 eV or more lies 2.75 eV higher.", "Averaged over polarisations, absorption reaches 1 per μm (10⁴ cm⁻¹) at 2.13 eV, which is 0.30 eV above the band gap of 1.83 eV, and 10 per μm at 4.61 eV. At 589 nm (2.10 eV) it is 0.49 per μm.", "Some polarisation reaches 1 per μm at 2.10 eV, and at 2.41 eV all of them do, a spread of 0.31 eV. By axis, it is first reached at 2.41 eV along a, 2.29 eV along b and 2.10 eV along c.", "Up to 9 eV, the mean ε₂, smoothed by 0.1 eV, has 6 peaks, of which the lowest in energy and the most prominent are 0.62 at 2.7 eV, 1.8 at 4.9 eV, 2.2 at 5.7 eV and 2.2 at 6.3 eV.", "With the ions held, the mean permittivity is 3.47 in the static limit, for a long-wave index of 1.86 and a birefringence of 0.122. At 589 nm the mean refractive index is 2.02 (2.00 along a, 1.88 along b and 2.17 along c), with a birefringence of 0.284. That photon's energy lies above the direct gap, so the index there is the real part of a complex one, and can change fast with the wavelength. The mean index rises by 0.0220 from 656 to 486 nm, for an Abbe number of 46.5, which doesn't count, since the crystal absorbs at or near those wavelengths.", "Sunlight (AM1.5G) offers 18.8 mA/cm² above the band gap of 1.83 eV, of which a film 500 nm thick on a mirror, with no reflection at its front, absorbs 11.9. With only the radiative loss of a perfect absorber with that gap, the film's efficiency would be 16.7%.", "The shift exceeds the gap that it corrects, so the strength of the absorption near the edge is uncertain. In a magnet one shift for all transitions is crude, and those within an ion's own shell, which colour many such crystals, are missing. With Tl and Pu, spin–orbit coupling could lower the edge by anything from almost nothing to about 1.2 eV, and no value from this spectrum is corrected for that. If p, d or f levels of Tl and Pu form a band edge, spin–orbit coupling mixes them, which can brighten a weak or forbidden transition, though not one that parity forbids, and can shrink the spread between polarisations. r²SCAN+rVV10 misplaces the f levels of Pu, so the transitions from or to them are unreliable.", "The remaining notes are on the crystal's structure and ground state.", "The ground state's moments on plutonium are the spins alone, without the orbital moments that spin–orbit coupling brings. The real moments on plutonium, and their order, may be quite different, or they may vanish.", "The magnetic order is undecided, since the lowest states are too close to rank with confidence.", "The magnetic order is in doubt, since the runs that ranked the orders may have filled the orbitals differently."], "on_the_method": {"known_error": "Our tests don't cover a spectrum that fails its checks."}}, "run_times": {"this_property": ["HSE06 single point with band energies, 2 runs (12 atoms, 32 k-points, bands at 2 k-points, spin-polarised): 78 s to 2.6 min each on 16 vCPUs.", "PBEsol+U single point, 2 runs (12 atoms, 8 k-points, spin-polarised): 4 s each on 4 vCPUs (AMD EPYC).", "PBEsol+U search for the lowest filling of the orbitals (12 atoms, 8 k-points, spin-polarised, light settings): 15 s on 4 vCPUs (AMD EPYC).", "r²SCAN+rVV10 single point with independent-particle optics, 2 runs (12 atoms, 300 k-points, spin-polarised): 56 s (1 k-point for the optics, 28 empty bands) and 8.5 min (67 empty bands, k·p interpolation between the k-points) on 16 vCPUs (Intel Xeon).", "Together these used 3.6 vCPU-hours."]}}